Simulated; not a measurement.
{"formula": "Zn3TeS2", "space_group": "Cc", "property": "point defect", "of": {"defect": "Te vacancy"}, "method": {"name": "DD-RSH-CAM supercell at one k-point, with the atoms held where r²SCAN left them after a search in PBEsol, and corrected for its size", "program": "VASP 6.6.1, with our DFT code for the band gap and the permittivities, and pydefect 0.10.1 for the correction", "known_error": "Seven anion vacancies' levels were 0.2 eV from measured ones on average."}, "notes": ["Charges from +2 to 0 were calculated, in a supercell of 48 atoms whose images lie 10.5 Å apart. There, at one mean-value k-point, away from Γ, VASP relaxed seven defect structures with PBEsol, and then, with r²SCAN, the best at each charge that the defect held. A relaxation stops, often at its first step in the second functional, once it is predicted to gain under 4 meV more in the first or 8 meV in the second, and that gain is counted. One that runs out of steps may have up to 50 meV left. The size correction (after Kumagai and Oba) uses a static permittivity of 9.6 to 9.7 by axis.", "The remaining notes are on the crystal's structure and ground state.", "The gap in r²SCAN is typically 20 to 30% too narrow, by our tests."], "caution": "Some of these results are doubtful; see the notes after them.", "structure": {"cell": {"a": 6.892, "b": 11.947, "c": 6.883, "beta": 109.35}, "sites": [["Zn", "4a", 0, 0.0813, 0], ["Zn", "4a", 0.0364, 0.2355, 0.5024], ["Zn", "4a", 0.0448, 0.3992, 0.0326], ["Te", "4a", 0.4021, 0.0859, 0.1348], ["S", "4a", 0.4005, 0.2568, 0.6369], ["S", "4a", 0.4021, 0.4171, 0.1359]], "relaxed_in": "r²SCAN", "starting_structure": "a calculated one from the Alexandria database"}, "values": {"host_band_gap_eV": 3.08, "stable_charges": null, "transition_levels": [{"charges": "+2/0", "above_valence_band_eV": 1.54, "below_conduction_band_eV": 1.55}]}, "ground_state": {"method": "r²SCAN", "program": "our DFT code", "energy_above_hull_meV_per_atom": 42, "magnetic_order": "none"}, "notes_on_the_results": {"notes": ["VASP then ran DD-RSH-CAM on three of the defect's structures and on the perfect cell, with the atoms held. Those are the states that were stable in r²SCAN or might become so, and the hybrid hasn't tested any other charge. The valence-band top is the perfect cell's highest level, moved by r²SCAN's step from its k-point to the true top, and the gap of 3.1 eV is DD-RSH-CAM's by our DFT code. These values leave out spin–orbit coupling, which narrows the ground state's gap by 0.10 eV. DD-RSH-CAM's share of exact exchange falls from 100% at short range to 16% at long range, which is the inverse of the crystal's electronic permittivity, and is half way between at 0.4 Å.", "The study in r²SCAN has these doubts. A separate search, for the crystal's doping limits, found this defect lower, with a formation energy at the valence-band top of 6.31 eV at a charge of −2 and 9.60 eV at −3. So which charges are stable isn't settled, nor is any level or energy that this undercuts. With the Fermi level at the conduction-band bottom, S on Te's site and a distant vacancy of S together cost 1.2 eV less, so there this vacancy may turn into such a pair. The hybrid ran only on its structures, so a level beside a charge of −2 and −3 isn't settled here either.", "As the Fermi level rises through the gap, the defect's charge seems to go from +2 to 0. (+2/0) lies 1.54 eV above the valence-band top and 1.55 eV below the conduction-band bottom. It takes more than one electron at once (negative U), and there the charge +1 lies 0.33 eV higher. No negative state was found to be stable in the gap.", "Counting from the valence-band top, the study from r²SCAN's energies, in HSE06's gap of 2.6 eV, has (+2/0) at 1.23 eV. That puts (+2/0) 1.35 eV below HSE06's conduction-band bottom.", "At a charge of +2, its 4 nearest Zn (at first 2.59 to 2.63 Å away) move about 0.45 Å outwards. At a charge of 0, its 4 nearest Zn (at first 2.59 to 2.63 Å away) move by up to 0.5 Å outwards and 0.7 Å inwards.", "No run was made at a negative charge, since the search stops where PBEsol shows no level of the defect's own for more electrons, so such a state isn't ruled out."]}, "run_times": {"this_property": ["Our DFT code, r²SCAN DFPT permittivity and Born charges with their ground state (12 atoms, 4×4×4 k-mesh, further k-points of its own for the field's response): 1.8 min on 16 vCPUs (AMD EPYC).", "Our DFT code, RPA@r²SCAN dielectric matrix at one q-point with its ground state (12 atoms, 3 k-points, 1,115 empty bands, 150 eV screening cutoff): 22 s on 16 vCPUs (AMD EPYC).", "Our DFT code, DD-RSH-CAM single point (12 atoms, 36 k-points): 52 s on 16 vCPUs (AMD EPYC).", "Our DFT code, r²SCAN single point (12 atoms, 36 k-points): 11 s on 4 vCPUs (Intel Xeon 6975P-C).", "Our DFT code, HSE06 single point (12 atoms, 36 k-points): 83 s on 16 vCPUs (Intel Xeon).", "Our DFT code, r²SCAN single point with band energies (12 atoms, 80 k-points, bands at 4 k-points): 13 s on 4 vCPUs (Intel Xeon 6975P-C).", "Our DFT code, r²SCAN DFPT Γ-point phonons, permittivity and Born charges with their ground state (12 atoms, 4×4×4 k-mesh, further k-points of its own for the field's response): 1.8 min on 16 vCPUs (AMD EPYC).", "pydefect, finite-size charge corrections, 8 runs: 2 to 3 s each on 4 vCPUs, summing to 17 s.", "Its runs, timed or not, include those on the perfect crystal, and the semilocal search for the defect's structures."]}}